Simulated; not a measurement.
{"formula": "CrOCl", "space_group": "Pmmn", "property": "relaxed structure and ground state", "method": {"name": "MS2", "program": "VASP 6.6.1", "in_general": "The crystal is relaxed with density functional theory in VASP, a plane-wave PAW code, using MS2, a meta-GGA functional, with spin. DFT starts from a learned potential's guess (PET-MAD or PET-OMat) where that lies near the starting structure, and from the starting structure too where the guess goes far. A few collinear magnetic orders are tried wherever a moment survives, and the relaxation keeps the starting symmetry unless such an order lowers it. All this is at 0 K, for perfectly ordered crystals, without zero-point energy, spin–orbit coupling, a Hubbard U or long-range dispersion forces. VASP gives the energies, forces and stresses, and our own optimiser moves the atoms and the cell, with the stress corrected for the finite cutoff. In our tests, runs on one structure settled in states up to 0.17 eV per atom apart, and volumes were up to 8% too small."}, "structure": {"origin_choice": 2, "cell": {"a": 3.19, "b": 3.88, "c": 8.213}, "sites": [["Cr", "2a", 0.25, 0.25, 0.0998], ["O", "2b", 0.25, 0.75, 0.0519], ["Cl", "2b", 0.25, 0.75, 0.694]], "relaxed_in": "MS2", "starting_structure": "a calculated one from the Materials Project", "before_relaxation": {"space_group": "Pmmn", "origin_choice": 2, "cell": {"a": 3.19, "b": 3.867, "c": 7.952}, "sites": [["Cr", "2a", 0.25, 0.25, 0.106], ["O", "2b", 0.25, 0.75, 0.0522], ["Cl", "2b", 0.25, 0.75, 0.6814]]}}, "values": {"volume_Å3_per_atom": 16.94, "density_g_per_cm3": 3.38, "formation_energy_eV_per_atom": -1.924, "band_gap_eV": 2.55, "least_direct_gap_eV": 2.55, "magnetic_order": "antiferromagnetic", "net_spin_moment_μB_per_formula_unit": 0.0, "largest_atomic_spin_moment_μB": 2.37}, "notes_on_the_results": {"notes": ["Relaxed CrOCl: space group Pmmn, 6 atoms in the primitive cell, 16.94 Å³ per atom, 3.38 g/cm³", "Neighbours: Cr has 4 O (2 at 1.98 and 2 at 2.02 Å) and 2 Cl at 2.33 Å [CrO₄Cl₂ octahedron, angles 83 to 104°]. O has 4 Cr (2 at 1.98 and 2 at 2.02 Å). Cl has 2 Cr at 2.33 Å (87° apart). The shortest Cr–Cr distance is 3.00 Å.", "The strongest bonds, judged by their lengths, form layers, and the shortest contact between those is Cl–Cl at 4.06 Å.", "Formation energy: −1.924 eV per atom, from antiferromagnetic bcc Cr (space group Im-3m), O₂ molecules and Cl₂ molecules.", "Magnetism: antiferromagnetic, with no net moment. Spins are opposed in all of the Cr–Cr pairs at 3.00 Å and in none at 3.19 Å. The spins form alternating (010) layers, 1.9 Å apart. The pairs that O bridges at over 140° are Cr–O–Cr at 3.88 Å (157°), all parallel. The moments within atomic spheres, whose radii are about 0.4 of each atom's shortest bond and so grow with it, are Cr ±2.37 μB.", "No state is clearly lower than this one, of those found from nine collinear starts. On the structure relaxed from parallel spins, rougher runs with fewer k-points give the states these energies in meV per Cr, by the share of Cr–Cr pairs that are opposed: all at 3.02 Å, none at 3.87 Å and none at 7.06 Å, −2.7; this order (all at 3.02 Å, none at 3.87 Å and all at 7.06 Å), −2.6; half at 3.02 Å, none at 3.87 Å and half at 7.06 Å, −2.5; 1/4 at 3.02 Å, none at 3.87 Å and 1/4 at 7.06 Å, −2.4; parallel, 0; half at 3.02 Å, all at 3.87 Å and half at 7.06 Å, +7.7. With each relaxed and with the full k-points, this state lies 4.8 meV per Cr below parallel spins. The list leaves out further states, from −0.1 up.", "Band gap (MS2): 2.55 eV, direct, at the zone-boundary point k = (0, 0, 0.5). The valence bands are as high at Γ, to within 0.01 eV. Here k is in the reciprocal axes of the conventional cell."]}, "run_times": {"this_calculation": ["VASP, MS2 single point, 11 runs (light settings): from 69 s (6 atoms, 48 k-points) to 5.8 min (12 atoms, 32 k-points, spin-polarised) on 4 vCPUs, summing to 37 min.", "VASP, MS2 single point (24 atoms, 12 k-points, spin-polarised, light settings): 6.2 min on 16 vCPUs (AMD EPYC).", "The learned potential PET-OMat, finite-difference Hessian to precondition DFT's relaxation, 7 runs: from 7 s to 10 s (both of those: 6 atoms) on 4 vCPUs (Intel Xeon), summing to 56 s.", "VASP, MS2 relaxation, 7 runs (spin-polarised): from 5.2 min (6 atoms, 192 k-points, 3 steps) to 21 min (12 atoms, 24 k-points, 7 steps) on 16 vCPUs, summing to 81 min.", "VASP, MS2 single point with band energies (6 atoms, 192 k-points, bands at 115 k-points, spin-polarised): 6.8 min on 16 vCPUs (Intel Xeon).", "Together these used 28 vCPU-hours."]}}